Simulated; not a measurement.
{"formula": "Al2O3", "crystal": "Al2O3", "space_group": "R-3c", "property": "how much a point defect lowers the lattice thermal conductivity", "of": {"defect": "Si on O's site", "site": "18e (0.3063, 0, 0.25)", "charge": 4, "unpaired_electrons": 0, "guest's_distance_from_that_site_in_r²SCAN_Å": 1.17, "masses_amu": {"Si": 28.1, "O": 16.0}, "1e20_per_cm3_as_percent_of_the_atoms": 0.085}, "series": ["Defects on O's site in Al2O3, at a charge of +4, as scatterers of heat", "Si on O's site in Al2O3, at each charge, as a scatterer of heat", "Si on O's site in different crystals, at a charge of +4, as a scatterer of heat"], "method": {"programs": "VASP 6.6.1 for the forces, phono3py 4.13 for three-phonon scattering and the Boltzmann equation, FourPhonon 1.3 for four-phonon scattering, and our own scripts for the sum over the three lowest branches, isotope scattering (by Tamura's formula), relaxations, force constants and T-matrix", "steps": ["The defect's spin and starting structure were taken from a separate search of ours in VASP, among several structures. By that search's energies in r²SCAN, set against HSE06's band edges, this is its stable charge for Fermi levels from 1.61 to 4.27 eV above the valence-band top, in a gap of 8.11 eV.", "It was relaxed in r²SCAN in supercells of 80 and 160 sites, and from r²SCAN's structure in HSE06 and in PBEsol in 80, each at that method's own lattice constants, in a uniform background charge. Its distances and stretching constants are given for the large supercell in r²SCAN, and for the small one in the other two.", "In each of those, force constants were calculated for the guest and its first neighbours, and for any far-moved or spin-bearing atoms and their neighbours, by moves of ±0.02 Å, with symmetry used for equivalent atoms. In r²SCAN's small supercell that was done for the nearest 27 atoms, out to about the second neighbours, and every method takes the outer ones' part from there. HSE06 and PBEsol take the change from the small supercell to the large one from r²SCAN. Further out, to about 8 Å, the change in the force constants comes from the defect's strain and the pure crystal's third-order constants.", "Each phonon's rate of scattering is the T-matrix's, which holds to all orders for one defect in an endless crystal (after Mingo and others, 2010). It's averaged over the defect's orientations, multiplied by the concentration, and added to the phonon's other rates. A rate that is given for a frequency is a weighted mean over the phonons within about 12% of it, each scaled to it as the fourth power (or within about 20% and as the square, for the pure crystal's). So near a sharp resonance it can be far from the rate at that very frequency. Mass and bonds interfere, so their separate parts don't add up to the whole. A resonance here is a frequency at which one scattering channel's phase shift rises through an odd multiple of π/2, where that channel scatters as strongly as it can. It may be sharp or very broad, and is counted only if the shift goes on by at least 0.1π before it falls back. The shifts are found with the crystal's spectrum smoothed over about 0.2% of its highest frequency, so a resonance that needs a sharper feature of that spectrum, such as a flat band's edge, isn't counted. In 200 tests on coarser grids of frequencies and wavevectors, 96% gave the same result within 3%. In the others the lowest resonance moved by up to 60%, or was found on only one grid.", "The pure crystal was relaxed in each method, at 0 K and with no thermal expansion. HSE06's was relaxed in r²SCAN with the hybrid's change in the forces and stress added, as found in a supercell of 80 atoms.", "Its harmonic force constants come from moving each atom by ±0.02 Å, in r²SCAN in a supercell of 160 atoms. HSE06's and PBEsol's are those, plus the method's own difference from r²SCAN in 80 atoms. Each supercell has one k-point, away from Γ, and a cutoff of 420 eV. The dipoles' long-range part has VASP's Born charges in PBEsol, and the electronic permittivity in r²SCAN from our DFT code. It's multiplied by 1.01 in HSE06 and 0.92 in PBEsol, as fitted to their distant force constants.", "Its third- and fourth-order constants were fitted to the forces in small, randomly shaken supercells, in r²SCAN and in PBEsol. HSE06 has no fit of its own. It takes r²SCAN's, with the third order multiplied by 0.99, the ratio of the two methods' cubic forces in one shaken supercell.", "The conductivity is the lattice's alone, with three-phonon, four-phonon and natural isotope scattering, and is a mean over directions unless one is named. Relaxation times were summed over a mesh of 2,535 wavevectors, except in the three lowest branches, which our own script summed over 6,000 distinct ones that crowd towards Γ. There the three- and four-phonon rates are interpolated, with the three-phonon ones near Γ calculated on meshes two and four times as fine. For longer waves than were calculated, both are taken to fall as the square of the frequency. What the full solution of the Boltzmann equation adds to the relaxation times' result was taken from a mesh of 441 wavevectors, and the tunnelling between branches was added."], "known_error": "This method missed our pass mark against measurements at 300 K. For 11 impurities that give few free carriers, r²SCAN's added thermal resistivity is typically off by a factor of 1.6, either way, where the mark was 1.5. The worst three are off by 2.5 to 3, and the conductivity itself typically by 22%. Of 21 pairs of their samples that differ clearly, 15 are in the right order. A twelfth impurity gave no result. No oxide is in that check. It's much worse for dopants that give free carriers. For five in Si, 3C-SiC and GaN, the measured added resistivity is typically four times r²SCAN's, and can be far more, probably because the carriers' own scattering is left out. So these values aren't those of a crystal with that many free carriers. The change in the force constants is cut off beyond the nearest atoms, in every method alike. Against r²SCAN's own forces for a frozen sound wave, on ten dopants, that put the bonds' part of the scattering off by about 10% in the middle of the acoustic band, and by a typical factor of 1.5 (2.7 at worst) at the lowest frequencies tested, either way. Against published calculations of 12 defects, r²SCAN's added resistivity is within 40% for nine. For three shallow dopants it's about two to four times smaller than theirs, which we haven't explained."}, "results": {"r²SCAN": {"mean_conductivity_at_300_K_without_free_carriers_W_per_m_K": {"pure": 38.8, "1e17 per cm³": 38.8, "1e18 per cm³": 38.5, "1e19 per cm³": 35.9, "1e20 per cm³": 24.1, "1e21 per cm³": 10.7}, "defects_per_cm3_that_lower_it_by": {"a tenth": 1.4e+19, "half": 2e+20}, "with_1e20_defects_per_cm3": {"fall_at_300_K_percent": 38, "added_thermal_resistivity_at_300_K_m_K_per_kW": 16, "conductivity_at_300_K_with_part_of_the_scattering_W_per_m_K": {"the change of mass alone": 38.1, "the change of the bonds alone": 24.7}, "other_conductivities_W_per_m_K": {"across c, at 300 K": {"pure": 38.9, "with_defects": 24.4}, "along c, at 300 K": {"pure": 38.7, "with_defects": 23.6}, "at 200 K": {"pure": 76.0, "with_defects": 37.3}, "at 400 K": {"pure": 26.5, "with_defects": 18.7}, "at 600 K": {"pure": 16.7, "with_defects": 13.4}, "with boundaries that limit free paths to 20 nm, at 300 K": {"pure": 13.3, "with_defects": 9.12}, "with boundaries that limit free paths to 100 nm, at 300 K": {"pure": 22.5, "with_defects": 13.4}, "with boundaries that limit free paths to 1000 nm, at 300 K": {"pure": 32.2, "with_defects": 18.7}}, "below_which_half_of_the_heat_is_carried_by_relaxation_times_at_300_K": {"frequency_THz": {"pure": 5.1}, "free_path_nm": {"pure": 53}}, "mean_scattering_rates_of_phonons_at_300_K_per_ns": {"2 THz": {"by_the_defects": 4.4, "by_their_mass_alone": 0.014, "by_their_bonds_alone": 4.3, "in_the_pure_crystal": 33}, "3 THz": {"by_the_defects": 29, "by_their_mass_alone": 0.075, "by_their_bonds_alone": 23, "in_the_pure_crystal": 75}, "4 THz": {"by_the_defects": 260, "by_their_mass_alone": 0.26, "by_their_bonds_alone": 150, "in_the_pure_crystal": 130}, "6 THz": {"by_the_defects": 400, "by_their_mass_alone": 1.8, "by_their_bonds_alone": 410, "in_the_pure_crystal": 260}, "8 THz": {"by_the_defects": 320, "by_their_mass_alone": 6.3, "by_their_bonds_alone": 320, "in_the_pure_crystal": 360}, "12 THz": {"by_the_defects": 290, "by_their_mass_alone": 22, "by_their_bonds_alone": 290, "in_the_pure_crystal": 350}}}, "lowest_resonance": {"frequency_THz": 3.9}, "the_guest's_neighbours": [{"to": "2 O", "distance_Å": 1.63, "stretching_constant_eV_per_Å2": 25.8}, {"to": "2 Al", "distance_Å": 2.74, "stretching_constant_eV_per_Å2": 3.2}, {"to": "2 Al", "distance_Å": 2.9, "stretching_constant_eV_per_Å2": 3.8}], "O's_neighbours_in_the_pure_crystal": [{"to": "2 Al", "distance_Å": 1.85, "stretching_constant_eV_per_Å2": 6.7}, {"to": "2 Al", "distance_Å": 1.97, "stretching_constant_eV_per_Å2": 1.5}], "principal_stiffnesses_against_moving_that_atom_alone_eV_per_Å2": {"Si": [7.1, 31.8, 38.0], "O in the pure crystal": [12.8, 19.9, 25.5]}}, "HSE06": {"mean_conductivity_at_300_K_without_free_carriers_W_per_m_K": {"pure": 36.7, "1e17 per cm³": 36.6, "1e18 per cm³": 36.4, "1e19 per cm³": 34.0, "1e20 per cm³": 23.0, "1e21 per cm³": 10.2}, "defects_per_cm3_that_lower_it_by": {"a tenth": 1.4e+19, "half": 2e+20}, "with_1e20_defects_per_cm3": {"fall_at_300_K_percent": 37, "added_thermal_resistivity_at_300_K_m_K_per_kW": 16, "conductivity_at_300_K_with_part_of_the_scattering_W_per_m_K": {"the change of mass alone": 36.0, "the change of the bonds alone": 23.5}, "other_conductivities_W_per_m_K": {"across c, at 300 K": {"pure": 36.7, "with_defects": 23.2}, "along c, at 300 K": {"pure": 36.6, "with_defects": 22.5}, "at 200 K": {"pure": 71.3, "with_defects": 35.2}, "at 400 K": {"pure": 25.2, "with_defects": 17.9}, "at 600 K": {"pure": 15.9, "with_defects": 12.8}, "with boundaries that limit free paths to 20 nm, at 300 K": {"pure": 12.9, "with_defects": 8.91}, "with boundaries that limit free paths to 100 nm, at 300 K": {"pure": 21.5, "with_defects": 12.9}, "with boundaries that limit free paths to 1000 nm, at 300 K": {"pure": 30.5, "with_defects": 17.9}}, "below_which_half_of_the_heat_is_carried_by_relaxation_times_at_300_K": {"frequency_THz": {"pure": 5.1}, "free_path_nm": {"pure": 51}}, "mean_scattering_rates_of_phonons_at_300_K_per_ns": {"2 THz": {"by_the_defects": 4.9, "by_their_mass_alone": 0.015, "by_their_bonds_alone": 4.7, "in_the_pure_crystal": 35}, "3 THz": {"by_the_defects": 35, "by_their_mass_alone": 0.078, "by_their_bonds_alone": 26, "in_the_pure_crystal": 80}, "4 THz": {"by_the_defects": 240, "by_their_mass_alone": 0.27, "by_their_bonds_alone": 200, "in_the_pure_crystal": 140}, "6 THz": {"by_the_defects": 410, "by_their_mass_alone": 1.9, "by_their_bonds_alone": 410, "in_the_pure_crystal": 280}, "8 THz": {"by_the_defects": 310, "by_their_mass_alone": 6.1, "by_their_bonds_alone": 320, "in_the_pure_crystal": 380}, "12 THz": {"by_the_defects": 300, "by_their_mass_alone": 22, "by_their_bonds_alone": 300, "in_the_pure_crystal": 380}}}, "the_guest's_neighbours": [{"to": "2 O", "distance_Å": 1.63, "stretching_constant_eV_per_Å2": 26.5}, {"to": "2 Al"}, {"to": "2 Al", "distance_Å": 2.95, "stretching_constant_eV_per_Å2": 3.7}], "O's_neighbours_in_the_pure_crystal": [{"to": "2 Al", "distance_Å": 1.85, "stretching_constant_eV_per_Å2": 6.4}, {"to": "2 Al", "distance_Å": 1.97, "stretching_constant_eV_per_Å2": 1.4}], "principal_stiffnesses_against_moving_that_atom_alone_eV_per_Å2": {"Si": [7.0, 32.6, 38.7], "O in the pure crystal": [12.7, 19.8, 25.4]}}, "PBEsol": {"mean_conductivity_at_300_K_without_free_carriers_W_per_m_K": {"pure": 35.9, "1e17 per cm³": 35.9, "1e18 per cm³": 35.6, "1e19 per cm³": 33.2, "1e20 per cm³": 22.2, "1e21 per cm³": 9.69}, "defects_per_cm3_that_lower_it_by": {"a tenth": 1.4e+19, "half": 1.9e+20}, "with_1e20_defects_per_cm3": {"fall_at_300_K_percent": 38, "added_thermal_resistivity_at_300_K_m_K_per_kW": 17, "conductivity_at_300_K_with_part_of_the_scattering_W_per_m_K": {"the change of mass alone": 35.2, "the change of the bonds alone": 22.6}, "other_conductivities_W_per_m_K": {"across c, at 300 K": {"pure": 36.1, "with_defects": 22.6}, "along c, at 300 K": {"pure": 35.5, "with_defects": 21.4}, "at 200 K": {"pure": 69.5, "with_defects": 33.7}, "at 400 K": {"pure": 24.7, "with_defects": 17.3}, "at 600 K": {"pure": 15.6, "with_defects": 12.4}, "with boundaries that limit free paths to 20 nm, at 300 K": {"pure": 12.7, "with_defects": 8.72}, "with boundaries that limit free paths to 100 nm, at 300 K": {"pure": 21.2, "with_defects": 12.6}, "with boundaries that limit free paths to 1000 nm, at 300 K": {"pure": 29.9, "with_defects": 17.3}}, "below_which_half_of_the_heat_is_carried_by_relaxation_times_at_300_K": {"frequency_THz": {"pure": 5.0}, "free_path_nm": {"pure": 49}}, "mean_scattering_rates_of_phonons_at_300_K_per_ns": {"2 THz": {"by_the_defects": 5.7, "by_their_mass_alone": 0.016, "by_their_bonds_alone": 5.3, "in_the_pure_crystal": 36}, "3 THz": {"by_the_defects": 72, "by_their_mass_alone": 0.087, "by_their_bonds_alone": 33, "in_the_pure_crystal": 81}, "4 THz": {"by_the_defects": 180, "by_their_mass_alone": 0.3, "by_their_bonds_alone": 250, "in_the_pure_crystal": 140}, "6 THz": {"by_the_defects": 410, "by_their_mass_alone": 2.3, "by_their_bonds_alone": 410, "in_the_pure_crystal": 280}, "8 THz": {"by_the_defects": 310, "by_their_mass_alone": 7.7, "by_their_bonds_alone": 310, "in_the_pure_crystal": 360}, "12 THz": {"by_the_defects": 290, "by_their_mass_alone": 23, "by_their_bonds_alone": 300, "in_the_pure_crystal": 380}}}, "lowest_resonance": {"frequency_THz": 3.4}, "the_guest's_neighbours": [{"to": "2 O", "distance_Å": 1.65, "stretching_constant_eV_per_Å2": 24.1}, {"to": "2 Al"}, {"to": "2 Al", "distance_Å": 2.95}], "O's_neighbours_in_the_pure_crystal": [{"to": "2 Al", "distance_Å": 1.86, "stretching_constant_eV_per_Å2": 6.4}, {"to": "2 Al", "distance_Å": 1.97, "stretching_constant_eV_per_Å2": 1.6}], "principal_stiffnesses_against_moving_that_atom_alone_eV_per_Å2": {"Si": [6.2, 29.7, 35.0], "O in the pure crystal": [11.6, 18.5, 23.9]}}}, "structure": {"host": {"cell_in_Å": {"r²SCAN": {"a": 4.754, "c": 12.98}, "HSE06": {"a": 4.751, "c": 12.973}, "PBEsol": {"a": 4.773, "c": 13.008}}, "sites_in_r²SCAN": [["Al", "12c", 0.0, 0.0, 0.1482], ["O", "18e", 0.3063, 0.0, 0.25]], "starting_structure": "a measured one from the Crystallography Open Database"}, "the_guest's_place_in_r²SCAN_as_fractions_of_the_cell": [0.06, 0.0, 0.25], "nearby_atoms_in_r²SCAN_in_Å_from_the_guest_with_x_along_a_and_y_in_the_plane_of_a_and_b": [["Si", 0.0, 0.0, 0.0], ["O", -1.0, 1.29, 0.01], ["O", -1.0, -1.29, -0.01], ["O", 0.48, -1.46, -2.17], ["O", 0.48, 1.46, 2.17], ["O", 0.63, 1.39, -2.19], ["O", 0.63, -1.39, 2.19], ["Al", 2.14, 1.44, -0.92], ["Al", 2.14, -1.44, 0.92], ["Al", -0.3, 0.0, -2.88], ["Al", -0.3, 0.0, 2.88], ["Al", -0.29, -2.77, -0.87], ["Al", -0.29, 2.77, 0.87], ["O", -1.96, 0.09, -2.21], ["O", -1.96, -0.09, 2.21], ["Al", -2.65, 1.36, -0.87], ["Al", -2.65, -1.36, 0.87], ["O", 1.35, -2.82, 0.0], ["O", 1.35, 2.82, 0.0]]}, "notes": {"on all the methods": ["These values are for this defect alone, spread at random, with no clusters or precipitates. The higher concentrations may be far more than the crystal can dissolve.", "A charged defect comes with free carriers or with other defects that balance its charge, and their own scattering is left out, as is any heat that carriers conduct. For a shallow dopant, the free carriers can scatter more than the dopant does.", "The charge's pull on the ions is included only within the supercell. In 16 tests in r²SCAN, carrying it on to 11 Å by Coulomb's law typically raised the added resistivity by about 10% (from −4 to +21%), so it's probably a little low here, unless other charges screen that pull. The rates at the lowest frequencies typically rose by half, and at most nearly threefold, while some others fell. In 56 more tests it moved the lowest resonance by over 10% in about a tenth, and at most by a factor of two.", "In r²SCAN the guest has moved 1.2 Å off the site of the O that it replaces, so it isn't a plain substitution, and is more like an interstitial beside a vacancy.", "Spin–orbit coupling is left out.", "In r²SCAN, the added resistivity at 1e20 per cm³ changes by 0.25% without the finest mesh of wavevectors, by relaxation times, and by 0.29% if the second neighbours' own force constants come from the strain alone.", "One of the pure crystal's shear moduli can be found from its long waves in two ways, which elasticity requires to agree. As speeds of sound, they differ by 7% in r²SCAN, probably from errors in the supercell's most distant force constants. ", "The pure crystal's own force constants and scattering rates were calculated once beforehand, in 304 core-hours, which the runs below leave out.", "VASP prints its BRMIX warning once in a charged cell's first, rough run, since that starts from neutral atoms' density. That one is harmless."]}, "run_times": ["r²SCAN relaxation in VASP, 3 runs (80 to 160 atoms): 369 to 1,506 s each on 16 vCPUs (AMD EPYC, Intel Xeon).", "r²SCAN force constants in VASP, 7 runs (80 to 160 atoms): 1,137 to 1,923 s each on 16 vCPUs (AMD EPYC, Intel Xeon).", "the change in the force constants, and the supercell's stability, 8 runs: 2 s each on 4 vCPUs (AMD EPYC, Intel Xeon).", "the T-matrix, and the Boltzmann equation in phono3py, 3 runs: 231 to 313 s each on 16 vCPUs (AMD EPYC, Intel Xeon).", "the scattering's phase shifts, for any resonances, 3 runs: 90 to 139 s each on 16 vCPUs (Intel Xeon).", "HSE06 relaxation in VASP (80 atoms): 1,070 s on 16 vCPUs (AMD EPYC).", "HSE06 force constants in VASP, 4 runs (80 atoms): 842 to 3,704 s each on 16 vCPUs (AMD EPYC, Intel Xeon).", "PBEsol relaxation in VASP (80 atoms): 207 s on 16 vCPUs (Intel Xeon).", "PBEsol force constants in VASP (80 atoms): 971 s on 16 vCPUs (Intel Xeon)."]}